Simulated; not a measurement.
{"formula": "Bi2O3", "space_group": "P2_1/c", "property": "point defect", "of": {"defect": "F on O's site", "site": ["O", "4e", 0.2771, 0.1964, 0.2086]}, "method": {"name": "DD-RSH-CAM supercell at one k-point, with the atoms held where r²SCAN left them after a search in PBEsol, and corrected for its size", "program": "VASP 6.6.1, with our DFT code for the band gap and the permittivities, and pydefect 0.10.1 for the correction", "known_error": "Seventeen donors' levels were 0.19 eV from measured ones on average, but the six deeper than 0.1 eV were 0.4 off and the worst 1.7."}, "notes": ["Charges from +1 to −1 were calculated, in a supercell of 60 atoms whose images lie 10.1 Å apart. There, at one mean-value k-point, away from Γ, VASP relaxed twelve defect structures with PBEsol, and then, with r²SCAN, the best at each charge that the defect held. A relaxation stops, often at its first step in the second functional, once it is predicted to gain under 4 meV more in the first or 8 meV in the second, and that gain is counted. One that runs out of steps may have up to 50 meV left. The size correction (after Kumagai and Oba) uses a static permittivity of 22 to 42 by axis. Of three sites it is on the one that is lowest at a charge of +1, by 0.06 and 0.22 eV in PBEsol. Its other charges were started only there, and on another site its levels may differ.", "VASP then ran DD-RSH-CAM on four of the defect's structures and on the perfect cell, with the atoms held. Those are the states that were stable in r²SCAN or might become so, and the hybrid hasn't tested any other charge. The valence-band top is the perfect cell's highest level, moved by r²SCAN's step from its k-point to the true top, and the gap of 3.9 eV is DD-RSH-CAM's by our DFT code. These values leave out spin–orbit coupling, which narrows the ground state's gap by 0.28 eV. DD-RSH-CAM's share of exact exchange falls from 100% at short range to 17% at long range, which is the inverse of the crystal's electronic permittivity, and is half way between at 0.4 Å.", "Only the nearest neighbours are listed, so longer bonds may be left out.", "In our tests on nine oxides of Zn, Cd or main-group metals, DD-RSH-CAM's gap was always wider than the measured one, by 0.7 eV on average. So this gap may be too wide, and levels may lie nearer one edge or both than is given.", "The remaining notes are on the crystal's structure and ground state.", "With spin–orbit coupling a gap in r²SCAN is usually too narrow, so it needn't be nearer the real one than the gap without."], "structure": {"cell": {"a": 5.869, "b": 8.224, "c": 7.514, "beta": 112.92}, "sites": [["Bi", "4e", 0.0239, 0.1822, 0.3624], ["Bi", "4e", 0.4588, 0.5418, 0.723], ["O", "4e", 0.2321, 0.5287, 0.991], ["O", "4e", 0.265, 0.5478, 0.373], ["O", "4e", 0.2771, 0.1964, 0.2086]], "relaxed_in": "r²SCAN", "starting_structure": "a measured one from the Crystallography Open Database"}, "values": {"host_band_gap_eV": 3.89, "stable_charges": [1, -1], "transition_levels": [{"charges": "+1/-1", "above_valence_band_eV": 3.29, "below_conduction_band_eV": 0.6}]}, "ground_state": {"method": "r²SCAN", "program": "our DFT code", "energy_above_hull_meV_per_atom": 0, "magnetic_order": "none"}, "notes_on_the_results": {"notes": ["As the Fermi level rises through the gap, the defect's charge goes from +1 to −1. (+1/−1) lies 3.29 eV above the valence-band top and 0.60 eV below the conduction-band bottom. It takes more than one electron at once (negative U), and there the charge 0 lies 0.40 eV higher.", "Counting from the valence-band top, the study from r²SCAN's energies, in HSE06's gap of 3.4 eV, has (+1/−1) at 2.79 eV. That puts (+1/−1) 0.57 eV below HSE06's conduction-band bottom.", "At a charge of +1, it has 4 Bi at 2.41 to 2.71 Å and 1 O at 2.94 Å, where O had 4 Bi at 2.21 to 2.64 Å and 1 O at 2.90 Å. At a charge of −1, it has 3 Bi at 2.30 to 2.57 Å and 2 O at 2.58 to 2.78 Å, where O had 4 Bi at 2.21 to 2.64 Å, and lies 1.7 Å off the site.", "The remaining notes are on the crystal's structure and ground state.", "Without spin–orbit coupling, a wide gap in r²SCAN of an oxide of Bi is typically within about 10% of the measured edge of absorption."]}, "run_times": {"this_property": ["Our DFT code, r²SCAN DFPT permittivity and Born charges with their ground state (20 atoms, 48 k-points, 48-point k-mesh for the density and further k-points of its own for the field's response): 25 s on 16 vCPUs (AMD EPYC).", "Our DFT code, RPA@r²SCAN dielectric matrix at one q-point with its ground state (20 atoms, 2 k-points, 1,393 empty bands, 150 eV screening cutoff): 38 s on 16 vCPUs (AMD EPYC).", "Our DFT code, DD-RSH-CAM single point (20 atoms, 36 k-points): 1.9 min on 16 vCPUs (AMD EPYC).", "Our DFT code, DD-RSH-CAM's screened stand-in single point with band energies (20 atoms, 36 k-points, bands at 4 k-points): 2.7 min on 16 vCPUs (AMD EPYC).", "Our DFT code, r²SCAN single point (20 atoms, 36 k-points): 8 s on 4 vCPUs (Intel Xeon).", "Our DFT code, HSE06 single point with band energies (20 atoms, 36 k-points, bands at 4 k-points): 87 s on 16 vCPUs (AMD EPYC).", "Our DFT code, r²SCAN single point with band energies (20 atoms, 60 k-points, bands at 4 k-points): 14 s on 4 vCPUs (Intel Xeon).", "Our DFT code, r²SCAN DFPT Γ-point phonons, permittivity and Born charges with their ground state (20 atoms, 48 k-points, 48-point k-mesh for the density and further k-points of its own for the field's response): 55 s on 16 vCPUs (AMD EPYC).", "pydefect, finite-size charge corrections, 20 runs: 2 to 4 s each on 4 vCPUs (AMD EPYC), summing to 52 s.", "Its runs, timed or not, include those on the perfect crystal, and the semilocal search for the defect's structures."]}}